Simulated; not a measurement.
{"formula": "MnNi2Rh", "space_group": "I-4m2", "property": "relaxed structure and formation energy", "method": {"name": "r²SCAN", "program": "dft", "known_error": "On magnetic metals in our tests, it missed measured formation enthalpies by 0.08 eV per atom and volumes by 2% on average. Its competing phases and elements may have used any of our builds. Put on one zero, their energies agreed within 0.13 meV per atom in nine of ten, but about one magnetic run in fifty ended in another state."}, "notes": ["A learned potential took the relaxation's first steps, and DFT finished it. No distortion of lower symmetry was looked for, except any that an order of spins or orbitals brings, so the crystal may be unstable against one.", "The hull is built from a list of measured and predicted phases of these elements, in the same method. Most of those were relaxed by a learned potential and then loosely by DFT, which in a few left the potential's cell as it was.", "In our tests the cohesive energies of 22 transition metals missed by 0.4 eV per atom on average, and a compound carries its elements' errors in proportion.", "The states at the Fermi level are averaged over about 0.1 eV.", "A label such as Ni1 counts that element's sites, in the structure's order.", "The formation energy is relative to antiferromagnetic δ-Mn (lower in r²SCAN than its usual form), ferromagnetic fcc Ni and fcc Rh.", "Our list of phases has no other structure of this formula, so none was compared.", "r²SCAN can give a metal moments that are too large, or that the real one lacks, and can choose the wrong order."], "structure": {"cell": {"a": 3.632, "c": 7.316}, "sites": [["Mn", "2a", 0, 0, 0], ["Ni", "2b", 0, 0, 0.5], ["Ni", "2c", 0, 0.5, 0.25], ["Rh", "2d", 0, 0.5, 0.75]], "relaxed_in": "r²SCAN", "before_relaxation": {"source": "a calculated one from the Alexandria database", "space_group": "I-4m2", "cell": {"a": 3.659, "c": 7.262}, "sites": [["Mn", "2a", 0, 0, 0], ["Ni", "2b", 0, 0, 0.5], ["Ni", "2c", 0, 0.5, 0.25], ["Rh", "2d", 0, 0.5, 0.75]]}}, "values": {"formation_energy_eV_per_atom": -0.152, "energy_above_hull_meV_per_atom": 59, "cohesive_energy_eV_per_atom": 4.65, "band_gap_eV": 0.0, "states_at_fermi_level_per_eV_per_atom": 1.01, "unenhanced_sommerfeld_coefficient_mJ_per_K2_per_mol_of_atoms": 2.38, "density_g_per_cm3": 9.47, "volume_Å3_per_atom": 12.06, "magnetic_order": "antiferromagnetic", "kind_of_order_is_decided_in_this_method": true, "net_moment_μB_per_formula_unit": 0.0, "dimensions_of_bonding": 3, "is_polar": false, "nearest_neighbours_Å": {"Mn–Ni": 2.57, "Ni–Rh": 2.57}, "neighbours": {"Mn": "8 Ni (4 at 2.57 and 4 at 2.58 Å) and 4 Rh at 2.58 Å [cuboctahedron]", "Ni1": "4 Mn at 2.57 Å, 4 Ni at 2.58 Å and 4 Rh at 2.58 Å [cuboctahedron]", "Ni2": "4 Rh at 2.57 Å, 4 Mn at 2.58 Å and 4 Ni at 2.58 Å [cuboctahedron]", "Rh": "8 Ni (4 at 2.57 and 4 at 2.58 Å) and 4 Mn at 2.58 Å [cuboctahedron]"}, "shortest_distances_of_other_pairs_Å": {"Mn–Mn": 3.63, "Rh–Rh": 3.63}, "lowest_mixture_of_other_formulas": [{"formula": "MnNi3", "space_group": "Pm-3m", "share_of_atoms": 0.667, "formation_energy_eV_per_atom": -0.203, "structure_is_from": "the Materials Project"}, {"formula": "MnRh7", "space_group": "Fm-3m", "share_of_atoms": 0.222, "formation_energy_eV_per_atom": -0.129, "structure_is_by_analogy": true}, {"formula": "MnRh", "space_group": "Pm-3m", "share_of_atoms": 0.111, "formation_energy_eV_per_atom": -0.42, "structure_is_from": "the Materials Project"}], "energy_above_that_mixture_meV_per_atom": 59}, "run_times": {"relaxation_and_ground_state": ["The learned potential PET-OMat, first guess at the structure, which DFT may not use (4 atoms): 12 s on 4 vCPUs (AMD EPYC).", "r²SCAN single point, 9 runs (spin-polarised): from 15 s (4 atoms, 200 k-points) to 2.0 min (16 atoms, 243 k-points, light settings) on 4 vCPUs (Intel Xeon), summing to 6.6 min.", "r²SCAN single point, 3 runs (spin-polarised, light settings): from 23 s (8 atoms, 512 k-points) to 51 s (16 atoms, 256 k-points) on 16 vCPUs (Intel Xeon), summing to 1.8 min.", "r²SCAN relaxation (4 atoms, 864 k-points, spin-polarised, 6 steps): 35 s on 4 vCPUs (Intel Xeon).", "r²SCAN relaxation, 3 runs (spin-polarised): from 24 s (8 atoms, 968 k-points, 5 steps) to 38 s (4 atoms, 4,500 k-points, 5 steps) on 16 vCPUs (Intel Xeon), summing to 87 s.", "r²SCAN single point with band energies (8 atoms, 968 k-points, bands at 214 k-points, spin-polarised): 24 s on 16 vCPUs (Intel Xeon).", "Together these used 87 vCPU-minutes."]}}